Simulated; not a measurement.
{"formula": "Tl2U3HfO12", "space_group": "R-3m", "property": "effective masses", "method": {"name": "r²SCAN without spin–orbit coupling or phonons, as the bare bands' conductivity masses, averaged over each edge's carriers at 300 K", "program": "The DFT code and BoltzTraP2 26.3.1"}, "notes": ["A carrier's mass is the harmonic mean over directions.", "The distance to the next band is the least at one k-point, among the states within 0.1 eV of the edge.", "A density-of-states mass gives the effective density of states at 300 K, and can lie under the conductivity mass where a band isn't parabolic.", "In reality an actinide's 5f bands are much changed by spin–orbit coupling and by correlation, which are left out, so the figures for any edge that is made of them are only a rough guide.", "Coordinates of k are in the reciprocal axes of the conventional cell.", "The remaining notes are on the crystal's structure and ground state.", "Where empty 5f levels set the gap, that in r²SCAN can be far narrower than a hybrid functional's, and we haven't tested it against measurement.", "With spin–orbit coupling a gap in r²SCAN is usually too narrow, so it needn't be nearer the real one than the gap without."], "caution": "Some of these results are doubtful; see the notes after them.", "values": {"electron_mass_mₑ": 14, "electron_masses_by_direction_mₑ": {"in the ab plane": 12, "along c": 21}, "electron_density_of_states_mass_mₑ": 8.1, "effective_density_of_conduction_states_at_300_K_per_cm3": 5.8e+20, "conduction_bottom_at": "zone-boundary point k = (0, 0, 1.5)", "distance_to_the_next_conduction_band_eV": 0.03, "hole_mass_mₑ": 3.4, "hole_masses_by_direction_mₑ": {"in the ab plane": 6.4, "along c": 1.8}, "hole_density_of_states_mass_mₑ": 9.5, "effective_density_of_valence_states_at_300_K_per_cm3": 7.4e+20, "valence_top_at": "near k = (0.34, 0, 0.08)", "distance_to_the_next_valence_band_eV": 0.05}, "structure": {"cell": {"a": 7.957, "c": 18.534}, "sites": [["Tl", "6c", 0, 0, 0.3277], ["U", "9d", 0.5, 0, 0.5], ["Hf", "3a", 0, 0, 0], ["O", "18h", 0.121, 0.879, 0.1944], ["O", "18h", 0.1241, 0.8759, 0.9366]], "relaxed_in": "r²SCAN", "starting_structure": "a calculated one from the Alexandria database"}, "ground_state": {"method": "r²SCAN", "program": "dft", "energy_above_hull_meV_per_atom": 55, "magnetic_order": "none"}, "notes_on_the_results": {"notes": ["HSE06 puts the valence top at zone-boundary point k = (0.5, 0, 0.5), so the holes' masses may differ from these.", "With spin–orbit coupling the valence top is at Γ, so the holes' masses may differ from these."], "on_the_method": {"known_error": "We have no test on bands as narrow as its electrons' and holes', whose masses depend strongly on the functional, and whose real carriers often hop as small polarons."}}, "run_times": {"this_property": ["r²SCAN single point with band energies, 2 runs (18 atoms, 3×3×3 k-mesh): 16 s (bands at 1 k-point) and 29 s (bands at 28 k-points) on 4 vCPUs (Intel Xeon).", "r²SCAN single point with band energies, 4 runs (18 atoms, 3×3×3 k-mesh): from 12 s (bands at 176 k-points) to 41 s (bands at 320 k-points) on 16 vCPUs, summing to 89 s.", "BoltzTraP2, band interpolation and Boltzmann transport (18 atoms, 9 bands, 287 irreducible k-points): 5 s on 4 vCPUs (AMD EPYC).", "Together these used 27 vCPU-minutes."]}}